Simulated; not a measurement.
{"material": "amorphous SiO₂/largely crystalline HfO₂ with an oxide layer of 50% Eu and 50% La", "family": "dipole layers between amorphous silica and largely crystalline hafnia", "design": {"dopant": "La", "codopant": "Eu", "share": 50}, "added_cations_1e14_per_cm2": {"Eu": 3.63, "La": 3.63}, "method": "Learned potentials made this structure. NEP89 quenched the two films, and PET-MAD relaxed them, and then, with every mass set to 25 u, melted the middle of the stack at 5000 K, held it at 3200 K for 4.5 ps, cooled it to 1400 K in 9 ps and then to 100 K, and relaxed it. r²SCAN in VASP at 420 eV (PAW, Γ point, dipole correction) then relaxed it for up to 12 steps, towards 0.12 eV/Å. Atoms tagged 0 stayed where the potentials put them, and those tagged 2 moved as one body. A threshold shift is the vacuum step of a blank, which is the same stack with a layer of HfO₂, less this stack's. The learned potential is poor for open 4f shells, so it melted Y in place of Eu, and only the DFT relaxation tells the two apart. There Eu is trivalent, with its 4f electrons held in the core, so their levels are left out of the gap. Our DFT code has no PAW file of Eu, Gd or Yb with 4f in the core, so VASP calculated these cells. The undoped ones are our DFT code's.", "check_against_measurements": "This method missed its check: for six elements, differences between mean shifts were 0.32 V off, where 0.25 was allowed and predicting no change gives 0.44. That supports a large change's direction, and not its size. The other quantities are unchecked. No measured shift was compared for Eu.", "limits": "There is no silicon channel, gate metal or fixed charge, and the layer was put at the interface by hand. The potentials have no explicit long-range electrostatics. PET-MAD's energies favour large dipoles more than r²SCAN's do, so it probably exaggerates differences between layers. The slab's free faces can set its gap. The melt's height is fixed by an assumed volume for each oxide, which the added thickness mostly repeats.", "note": "This is one small glass. Its step scatters from glass to glass by 0.6 to 1.2 V, depending on the layer, so only the mean of many is a prediction. A state's shares are of its weight inside VASP's PAW spheres, and another division would give other shares.", "zero_of_the_shifts": "The blank only adds HfO₂ to HfO₂, which should shift nothing, yet its vacuum step lies 0.26 ± 0.05 V from that of the stack with no layer, for an unknown cause. So the zero of these shifts is unsure by about that much, and those from the blank were mostly more negative than the measured ones.", "threshold_shift_of_all_cells_V": {"mean": -0.536, "standard_error": 0.068, "cells": 127, "mean_from_the_stack_with_no_layer": -0.275}, "r2SCAN": {"vacuum_step_hafnia_less_silica_eV": -0.123, "slab_gap_eV": 4.178, "highest_filled_state_shares": {"Si": 0.0, "O": 0.95, "Hf": 0.0, "La": 0.01, "Eu": 0.04}, "lowest_empty_state_shares": {"Si": 0.0, "O": 0.13, "Hf": 0.73, "La": 0.1, "Eu": 0.05}, "threshold_shift_V": -0.273, "largest_force_left_eV_per_angstrom": 0.141, "dopants": {"Eu": {"effective_coordination_number": 4.69, "oxygen_bond_angstrom": 2.224, "share_of_its_oxygens_on_Si": 0.62, "share_of_its_oxygens_on_Hf": 0.43}, "La": {"effective_coordination_number": 4.91, "oxygen_bond_angstrom": 2.411, "share_of_its_oxygens_on_Si": 0.44, "share_of_its_oxygens_on_Hf": 0.56}}, "Si_O_Si_bridges": 39, "oxygens_on_one_Si": 17, "O_O_bonds": 0}, "structure_from_the_learned_potentials": {"cell_angstrom": [10.5, 10.5, 30.0], "elements": "Si O O Si Si Si Si O O Si Si O Si O O O O O O Si O O Si O O O O Si O Si O Si O O O O O O Si O O O Si O Si O Si Si O Si O Si Si O O Si O O O O O O O Si O Si O O O O O O O O O O Hf O O O O O O Hf Hf O Hf Hf Hf Hf O Hf O O Hf Hf Hf O O O O O O Hf Hf O O O O O O O Hf O O Hf O O O O O Hf O Hf O O O O O O O Hf O Hf O Hf Hf O O O Hf O Hf Hf La Eu Eu O O O O La La Eu O O O O Eu O O O La O", "tags": "11100111110010101000110110011010100010101011100001110010100110110111010111121121121111111211121121112122112111212211122121112212122112112111221111111111111111111111", "positions_angstrom": [[9.954, 0.658, 13.178], [3.54, 4.252, 10.513], [3.079, 7.552, 11.832], [3.596, 3.694, 6.405], [5.059, 10.08, 8.225], [6.917, 5.446, 13.046], [8.547, 3.162, 13.751], [7.595, 0.245, 10.801], [9.017, 10.214, 20.284], [0.662, 7.657, 14.293], [6.963, 6.134, 7.992], [6.933, 4.547, 8.283], [8.935, 9.901, 10.65], [4.485, 0.013, 5.014], [6.35, 8.27, 11.812], [4.47, 0.942, 7.528], [0.354, 2.62, 15.74], [0.477, 1.61, 7.672], [4.698, 9.013, 7.077], [1.615, 8.083, 6.864], [2.147, 3.966, 13.314], [10.404, 5.928, 9.1], [4.222, 6.594, 6.358], [7.693, 6.048, 11.726], [9.195, 3.768, 9.839], [10.227, 4.294, 7.014], [6.672, 10.283, 8.391], [2.475, 8.92, 12.374], [5.34, 5.707, 13.013], [5.058, 1.201, 6.011], [6.183, 6.33, 18.315], [3.952, 9.093, 5.613], [9.935, 10.437, 9.468], [4.401, 7.62, 5.077], [2.312, 8.982, 5.654], [0.42, 6.954, 6.791], [0.974, 6.114, 13.778], [8.428, 6.353, 7.29], [3.194, 3.356, 9.295], [5.656, 6.439, 7.1], [9.781, 7.696, 15.094], [4.059, 3.789, 7.952], [3.483, 0.502, 10.483], [2.933, 1.775, 9.578], [7.628, 3.415, 9.253], [4.502, 2.638, 5.561], [7.608, 0.792, 7.492], [0.862, 3.185, 7.489], [8.03, 2.126, 8.364], [7.338, 7.431, 10.863], [1.011, 8.62, 13.055], [0.053, 4.586, 9.958], [9.959, 5.845, 7.53], [2.048, 3.235, 6.389], [8.666, 8.297, 10.477], [10.395, 0.1, 7.926], [6.786, 6.95, 9.385], [1.39, 3.783, 8.916], [3.802, 5.15, 5.756], [4.278, 9.9, 9.6], [2.326, 10.147, 11.254], [8.996, 0.065, 7.063], [9.621, 0.114, 14.641], [0.726, 4.652, 13.077], [0.916, 9.347, 7.664], [9.431, 2.522, 16.444], [6.65, 3.109, 10.442], [3.426, 9.565, 13.532], [6.688, 1.162, 6.176], [4.414, 1.182, 11.601], [2.917, 7.122, 7.272], [0.64, 4.83, 11.421], [3.614, 10.493, 20.87], [1.516, 3.57, 20.325], [10.396, 6.262, 17.64], [6.812, 0.361, 24.986], [2.883, 1.505, 19.497], [6.516, 10.21, 18.295], [8.742, 6.138, 23.346], [8.779, 5.079, 19.664], [1.299, 1.725, 18.186], [10.006, 4.097, 22.604], [7.194, 3.774, 13.1], [10.295, 0.671, 18.952], [2.225, 2.596, 16.54], [9.197, 3.755, 17.501], [7.036, 10.311, 20.225], [5.491, 6.613, 20.311], [0.274, 2.497, 21.706], [5.34, 5.938, 23.855], [9.242, 7.643, 21.139], [5.654, 2.453, 21.994], [6.3, 6.205, 22.121], [3.653, 9.529, 23.814], [6.107, 8.35, 17.612], [10.405, 6.066, 22.008], [7.679, 7.716, 22.639], [4.008, 2.573, 20.819], [7.062, 8.419, 15.824], [0.942, 8.754, 20.356], [6.725, 4.939, 24.829], [1.602, 4.258, 17.541], [0.445, 7.639, 23.109], [5.572, 9.98, 23.795], [2.958, 8.739, 19.844], [1.17, 0.892, 20.633], [7.486, 2.804, 22.896], [6.661, 8.433, 20.939], [3.827, 5.37, 19.96], [3.676, 7.668, 21.471], [2.064, 2.601, 22.73], [2.244, 7.882, 18.113], [2.817, 0.673, 22.558], [6.138, 8.008, 23.966], [0.04, 9.459, 17.902], [10.092, 7.704, 19.076], [4.752, 8.172, 19.162], [6.458, 0.393, 22.178], [4.698, 4.225, 22.832], [0.59, 6.106, 20.066], [3.586, 6.669, 24.357], [3.021, 4.315, 21.578], [3.845, 2.6, 18.031], [2.682, 9.388, 16.648], [8.621, 9.395, 23.257], [9.965, 0.929, 22.701], [6.132, 4.436, 20.101], [8.977, 2.525, 24.935], [6.494, 3.492, 17.579], [1.913, 5.764, 22.323], [4.533, 1.415, 23.382], [4.822, 4.459, 18.281], [9.059, 1.182, 17.319], [8.255, 1.054, 23.816], [1.846, 7.936, 15.413], [10.283, 9.409, 21.99], [8.379, 4.18, 24.03], [9.606, 2.552, 19.88], [3.107, 10.305, 18.446], [6.766, 1.866, 20.227], [2.536, 7.796, 23.113], [1.531, 9.728, 22.862], [0.142, 4.47, 18.962], [7.677, 3.482, 19.264], [8.243, 6.003, 16.533], [6.563, 1.603, 11.934], [9.007, 9.436, 16.226], [8.239, 2.797, 15.318], [7.513, 5.928, 14.454], [4.575, 9.017, 16.343], [8.295, 7.973, 18.096], [5.648, 8.807, 13.872], [5.657, 1.611, 16.18], [3.45, 5.512, 12.189], [3.863, 2.733, 15.35], [2.372, 0.64, 15.845], [9.724, 10.069, 12.04], [9.808, 4.144, 13.621], [2.082, 6.203, 16.803], [5.893, 0.71, 14.145], [0.82, 1.448, 13.021], [8.726, 1.808, 12.904], [2.955, 1.488, 13.506], [4.053, 5.45, 16.836]]}, "structure_after_r2SCAN": {"cell_angstrom": [10.5, 10.5, 30.0], "elements": "Si O O Si Si Si Si O O Si Si O Si O O O O O O Si O O Si O O O O Si O Si O Si O O O O O O Si O O O Si O Si O Si Si O Si O Si Si O O Si O O O O O O O Si O Si O O O O O O O O O O Hf O O O O O O Hf Hf O Hf Hf Hf Hf O Hf O O Hf Hf Hf O O O O O O Hf Hf O O O O O O O Hf O O Hf O O O O O Hf O Hf O O O O O O O Hf O Hf O Hf Hf O O O Hf O Hf Hf La Eu Eu O O O O La La Eu O O O O Eu O O O La O", "tags": "11100111110010101000110110011010100010101011100001110010100110110111010111121121121111111211121121112122112111212211122121112212122112112111221111111111111111111111", "positions_angstrom": [[10.18, 0.72, 13.164], [3.565, 4.354, 10.463], [3.175, 7.625, 11.769], [3.596, 3.694, 6.405], [5.059, 10.08, 8.225], [7.177, 5.511, 13.144], [8.831, 3.225, 13.827], [7.698, 0.252, 10.836], [9.475, 10.332, 20.33], [0.976, 7.747, 14.379], [6.963, 6.134, 7.992], [6.933, 4.547, 8.283], [9.041, 9.91, 10.689], [4.485, 0.013, 5.014], [6.44, 8.245, 11.839], [4.47, 0.942, 7.528], [0.778, 2.747, 15.821], [0.477, 1.61, 7.672], [4.698, 9.013, 7.077], [1.615, 8.083, 6.864], [2.377, 4.062, 13.271], [10.432, 5.944, 9.094], [4.222, 6.594, 6.358], [7.828, 6.049, 11.731], [9.238, 3.786, 9.802], [10.227, 4.294, 7.014], [6.672, 10.283, 8.391], [2.683, 8.996, 12.398], [5.596, 5.781, 13.215], [5.058, 1.201, 6.011], [6.63, 6.438, 18.424], [3.952, 9.093, 5.613], [9.988, 10.452, 9.476], [4.401, 7.62, 5.077], [2.312, 8.982, 5.654], [0.42, 6.954, 6.791], [1.206, 6.226, 13.763], [8.428, 6.353, 7.29], [3.204, 3.398, 9.301], [5.656, 6.439, 7.1], [10.136, 7.804, 15.246], [4.059, 3.789, 7.952], [3.578, 0.587, 10.526], [2.98, 1.825, 9.615], [7.665, 3.434, 9.254], [4.502, 2.638, 5.561], [7.608, 0.792, 7.492], [0.862, 3.185, 7.489], [8.03, 2.126, 8.364], [7.433, 7.426, 10.878], [1.255, 8.769, 13.173], [0.093, 4.609, 9.966], [9.959, 5.845, 7.53], [2.048, 3.235, 6.389], [8.757, 8.31, 10.519], [10.395, 0.1, 7.926], [6.853, 6.948, 9.403], [1.39, 3.783, 8.916], [3.802, 5.15, 5.756], [4.324, 9.959, 9.629], [2.45, 10.235, 11.323], [8.996, 0.065, 7.063], [9.903, 0.211, 14.648], [0.951, 4.755, 13.066], [0.916, 9.347, 7.664], [9.853, 2.671, 16.538], [6.73, 3.181, 10.492], [3.736, 9.594, 13.494], [6.688, 1.162, 6.176], [4.528, 1.296, 11.615], [2.917, 7.122, 7.272], [0.695, 4.846, 11.422], [4.101, 10.585, 20.916], [1.97, 3.746, 20.405], [10.853, 6.354, 17.731], [7.303, 0.49, 25.027], [3.39, 1.591, 19.549], [7.014, 10.27, 18.306], [9.233, 6.266, 23.387], [9.313, 5.111, 19.915], [1.799, 1.8, 18.27], [10.497, 4.226, 22.646], [7.444, 3.838, 13.238], [10.8, 0.777, 19.058], [2.638, 2.679, 16.632], [9.634, 3.914, 17.59], [7.505, 10.42, 20.264], [5.945, 6.738, 20.394], [0.759, 2.63, 21.76], [5.83, 6.066, 23.897], [9.736, 7.779, 21.198], [6.145, 2.59, 22.04], [6.785, 6.342, 22.171], [4.143, 9.657, 23.855], [6.47, 8.427, 17.68], [10.885, 6.187, 22.051], [8.169, 7.844, 22.681], [4.479, 2.666, 20.886], [7.415, 8.439, 15.908], [1.385, 8.98, 20.373], [7.215, 5.067, 24.871], [2.049, 4.328, 17.621], [0.935, 7.767, 23.151], [6.063, 10.108, 23.837], [3.407, 8.852, 19.912], [1.705, 1.057, 20.71], [7.977, 2.932, 22.938], [7.146, 8.563, 20.993], [4.328, 5.461, 20.053], [4.145, 7.792, 21.525], [2.555, 2.729, 22.772], [2.662, 7.971, 18.211], [3.307, 0.801, 22.6], [6.628, 8.137, 24.007], [0.535, 9.591, 17.915], [10.581, 7.845, 19.111], [5.193, 8.289, 19.251], [6.948, 0.522, 22.22], [5.189, 4.353, 22.874], [1.086, 6.287, 20.117], [4.076, 6.798, 24.399], [3.485, 4.414, 21.671], [4.32, 2.692, 18.072], [3.0, 9.473, 16.747], [9.112, 9.523, 23.298], [10.456, 1.058, 22.742], [6.634, 4.513, 20.202], [9.468, 2.653, 24.976], [6.968, 3.583, 17.691], [2.404, 5.892, 22.365], [5.023, 1.544, 23.424], [5.323, 4.536, 18.404], [9.55, 1.335, 17.445], [8.745, 1.182, 23.858], [2.212, 8.019, 15.448], [10.769, 9.529, 22.066], [8.869, 4.309, 24.072], [10.11, 2.618, 19.939], [3.555, 10.388, 18.498], [7.264, 1.965, 20.276], [3.026, 7.925, 23.155], [2.022, 9.856, 22.903], [0.61, 4.636, 19.052], [8.178, 3.577, 19.362], [8.702, 6.185, 16.56], [6.72, 1.66, 12.029], [9.322, 9.63, 16.368], [8.629, 2.849, 15.415], [7.896, 6.044, 14.464], [4.879, 8.982, 16.441], [8.768, 8.055, 18.179], [5.928, 8.811, 13.975], [6.053, 1.8, 16.199], [3.737, 5.614, 12.18], [4.19, 2.808, 15.352], [2.739, 0.71, 15.906], [9.872, 10.108, 12.056], [10.084, 4.21, 13.706], [2.603, 6.272, 16.844], [6.21, 0.706, 14.253], [1.035, 1.521, 12.978], [8.966, 1.892, 12.933], [3.137, 1.528, 13.578], [4.594, 5.48, 16.914]]}, "run_times": ["melt and quench of 2 cells with the learned potential PET-MAD, 64 runs (164 atoms): 2,066 to 4,894 s each on 4 vCPUs (AMD EPYC, Intel Xeon).", "r²SCAN relaxation in VASP, 127 runs (164 atoms): 2,316 to 6,812 s each on 16 vCPUs (AMD EPYC, Intel Xeon).", "HSE06 single point in VASP, 4 runs (164 atoms): 1,960 to 2,099 s each on 16 vCPUs (AMD EPYC)."]}